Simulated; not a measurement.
{"formula": "Ba4LaIn5", "space_group": "P4/mmm", "property": "relaxed structure and formation energy", "method": {"name": "r²SCAN", "program": "dft", "known_error": "On alloys and other crystals with few anions or none in our tests, it missed measured formation enthalpies by 0.05 eV per atom and volumes by 1.5% on average. Its competing phases and elements may have used any of our builds. Put on one zero, their energies agreed within 0.13 meV per atom in nine of ten, but about one magnetic run in fifty ended in another state."}, "notes": ["A learned potential took the relaxation's first steps, and DFT finished it. No distortion of lower symmetry was looked for, except any that an order of spins or orbitals brings, so the crystal may be unstable against one.", "The hull is built from a list of measured and predicted phases of these elements, in the same method. Most of those were relaxed by a learned potential and then loosely by DFT, which in a few left the potential's cell as it was.", "The states at the Fermi level are averaged over about 0.1 eV.", "A label such as Ba1 counts that element's sites, in the structure's order.", "The formation energy is relative to bcc Ba, double hcp La and tetragonal In.", "Our list of phases has no other structure of this formula, so none was compared."], "caution": "Some of these results are doubtful; see the notes after them.", "values": {"formation_energy_eV_per_atom": -0.542, "energy_above_hull_meV_per_atom": 53, "cohesive_energy_eV_per_atom": 2.95, "band_gap_eV": 0.0, "states_at_fermi_level_per_eV_per_atom": 0.57, "unenhanced_sommerfeld_coefficient_mJ_per_K2_per_mol_of_atoms": 1.34, "density_g_per_cm3": 5.63, "volume_Å3_per_atom": 37.24, "magnetic_order": "antiferromagnetic", "kind_of_order_is_decided_in_this_method": true, "net_moment_μB_per_formula_unit": 0.0, "dimensions_of_bonding": 3, "is_polar": false, "nearest_neighbours_Å": {"In–In": 3.41, "La–In": 3.42, "Ba–In": 3.66}, "neighbours": {"Ba1": "8 In (4 at 3.72 and 4 at 3.76 Å), 1 La at 4.01 Å and 4 Ba at 4.20 Å", "Ba2": "8 In (4 at 3.66 and 4 at 3.67 Å) and 6 Ba (4 at 4.20, 1 at 4.33 and 1 at 4.38 Å)", "La": "8 In at 3.42 Å and 2 Ba at 4.01 Å", "In1": "8 Ba at 3.67 Å", "In2": "1 In at 3.41 Å, 4 La at 3.42 Å and 4 Ba at 3.76 Å", "In3": "8 Ba (4 at 3.66 and 4 at 3.72 Å)"}, "lowest_mixture_of_other_formulas": [{"formula": "BaIn", "space_group": "Cmcm", "share_of_atoms": 0.8, "formation_energy_eV_per_atom": -0.579, "structure_is_from": "the Materials Project"}, {"formula": "LaIn", "space_group": "I4/mmm", "share_of_atoms": 0.2, "formation_energy_eV_per_atom": -0.66, "structure_is_from": "our own calculations"}], "energy_above_that_mixture_meV_per_atom": 53}, "structure": {"cell": {"a": 4.201, "c": 21.099}, "sites": [["Ba", "2g", 0, 0, 0.1899], ["Ba", "2g", 0, 0, 0.3975], ["La", "1a", 0, 0, 0], ["In", "1d", 0.5, 0.5, 0.5], ["In", "2h", 0.5, 0.5, 0.0807], ["In", "2h", 0.5, 0.5, 0.296]], "relaxed_in": "r²SCAN", "before_relaxation": {"source": "a calculated one from the Alexandria database", "space_group": "P4/mmm", "cell": {"a": 4.192, "c": 21.253}, "sites": [["Ba", "2g", 0, 0, 0.1907], ["Ba", "2g", 0, 0, 0.3976], ["La", "1a", 0, 0, 0], ["In", "1d", 0.5, 0.5, 0.5], ["In", "2h", 0.5, 0.5, 0.0821], ["In", "2h", 0.5, 0.5, 0.2958]]}}, "notes_on_the_results": {"notes": ["The relaxed crystal is itself among the listed phases, one from Alexandria.", "Only some starts reach its moments, and DFT often gives such a metal moments that the real one lacks, so this one's may not be real."]}, "run_times": {"relaxation_and_ground_state": ["The learned potential PET-MAD, first guess at the structure, which DFT may not use (10 atoms): 13 s on 4 vCPUs (AMD EPYC).", "r²SCAN single point, 8 runs (10 atoms): from 9 s (128 k-points, light settings) to 34 s (98 k-points, spin-polarised, light settings) on 4 vCPUs (AMD EPYC), summing to 2.7 min.", "r²SCAN single point, 10 runs (20 atoms, spin-polarised, light settings): from 14 s (50 k-points) to 28 s (72 k-points) on 16 vCPUs (AMD EPYC), summing to 3.3 min.", "r²SCAN relaxation, 3 runs: from 12 s (10 atoms, 288 k-points, 4 steps) to 47 s (20 atoms, 144 k-points, spin-polarised, 4 steps) on 16 vCPUs (AMD EPYC), summing to 72 s.", "r²SCAN single point with band energies (20 atoms, 144 k-points, bands at 44 k-points, spin-polarised): 49 s on 16 vCPUs (AMD EPYC).", "Together these used 97 vCPU-minutes."]}}